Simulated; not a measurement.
{"formula": "C2H7NS", "space_group": "Cc", "property": "Bader charges", "method": {"name": "r²SCAN+rVV10, with Bader's analysis of the density", "program": "our DFT code", "known_error": "In our tests on over 100 crystals, our DFT code's and VASP's mean charges of an element differed by 0.01 e in the median, and by about 0.3 e at most, in perchlorates, where our DFT code's match a calculation with all the electrons."}, "notes": ["Sites are numbered by element in the order of the structure's list, and are given only where an element's atoms differ by 0.05 e or more.", "A Bader charge is not an oxidation state: in a salt it's usually smaller, and in an alloy it also counts how the atoms share the space.", "Our own script averages the atoms' charges, and gives any maximum of the density on a bond between two like atoms of a non-metal or metalloid to those atoms.", "The remaining notes are on the crystal's structure and ground state.", "In a crystal of molecules, the gap in r²SCAN+rVV10 was typically 35 to 45% narrower than by G₀W₀ in our tests."], "structure": {"cell": {"a": 5.199, "b": 9.13, "c": 8.779, "beta": 100.13}, "sites": [["C", "4a", 0, 0.0039, 0], ["C", "4a", 0.2334, 0.4895, 0.8978], ["H", "4a", -0.0212, 0.3726, 0.244], ["H", "4a", 0.0829, 0.4628, 0.9661], ["H", "4a", 0.1428, 0.0354, 0.9282], ["H", "4a", 0.151, 0.2891, 0.4018], ["H", "4a", 0.2325, 0.4036, 0.8111], ["H", "4a", 0.3031, 0.3414, 0.2496], ["H", "4a", 0.4949, 0.4072, 0.5829], ["N", "4a", 0.1622, 0.3694, 0.3169], ["S", "4a", 0.0985, 0.1665, 0.6019]], "relaxed_in": "r²SCAN+rVV10", "starting_structure": "a measured one from the Crystallography Open Database"}, "values": {"mean_charges_e": {"C": 0.12, "H": 0.22, "N": -1.17, "S": -0.61}, "charges_of_unlike_sites_e": {"C1": -0.07, "C2": 0.31, "H1": 0.47, "H2": 0.04, "H3": 0.03, "H4": 0.46, "H5": 0.04, "H6": 0.47, "H7": 0.03}, "mean_basin_volumes_Å3": {"C": 8.7, "H": 5.3, "N": 13.9, "S": 32.4}}, "ground_state": {"method": "r²SCAN+rVV10", "program": "our DFT code", "energy_above_hull_meV_per_atom": 79, "magnetic_order": "none"}, "run_times": {"this_property": ["Our DFT code, r²SCAN+rVV10 single point with Bader charges (22 atoms, 196 k-points): 10 s on 16 vCPUs (AMD EPYC)."]}}